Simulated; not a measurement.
{"formula": "La3Rh7Ge2", "space_group": "R-3m", "property": "plasma frequency and Fermi velocity", "method": {"name": "r²SCAN", "program": "The DFT code and BoltzTraP2 26.3.1", "known_error": "In our tests on 28 metals, its plasma frequencies missed the measured ones by 13% in the median and were mostly too high, most of all in the magnets Fe and FeSn, at 1.7 and 2.6 times the measured."}, "notes": ["BoltzTraP2 interpolated the bands from 132 irreducible k-points. The sums over the Fermi surface are at 300 K, without spin–orbit coupling. The plasma frequency is Drude's, unscreened. All electrons are taken to have one mean free path λ, which isn't calculated. Correlations that make electrons heavier are left out."], "structure": {"cell": {"a": 5.57, "c": 24.407}, "sites": [["La", "3a", 0, 0, 0], ["La", "6c", 0, 0, 0.1411], ["Rh", "3b", 0, 0, 0.5], ["Rh", "18h", 0.1648, 0.8352, 0.4102], ["Ge", "6c", 0, 0, 0.3328]], "relaxed_in": "r²SCAN", "starting_structure": "a calculated one from the Alexandria database"}, "values": {"plasma_frequency_eV": 2.73, "rms_fermi_velocity_1e5_m_per_s": 2.37, "resistivity_times_mean_free_path_1e-16_ohm_m2": 17.9, "lowest_plasma_frequency_eV": 2.47, "highest_plasma_frequency_eV": 3.18, "resistivity_times_mean_free_path_along_best_axis_1e-16_ohm_m2": 13.1, "resistivity_times_mean_free_path_along_worst_axis_1e-16_ohm_m2": 21.9}, "ground_state": {"method": "r²SCAN", "program": "dft", "energy_above_hull_meV_per_atom": 42, "magnetic_order": "none"}, "notes_on_the_results": {"notes": ["The plasma frequency is 2.47 eV in the ab plane and 3.18 along c, with a root mean square of 2.73. On their own k-mesh, these sums have 0.93 states per eV and atom at the Fermi level.", "The resistivity times λ is 21.9 × 10⁻¹⁶ Ω m² in the ab plane and 13.1 along c, with a harmonic mean of 17.9."]}, "run_times": {"this_property": ["r²SCAN single point with band energies (12 atoms, 196 k-points, bands at 48 k-points): 17 s on 4 vCPUs (AMD EPYC).", "r²SCAN single point with band energies, 2 runs (12 atoms, 196 k-points): 17 s (bands at 132 k-points) and 17 s (bands at 320 k-points) on 16 vCPUs (AMD EPYC).", "BoltzTraP2, band interpolation and Boltzmann transport, 2 runs (12 atoms, 6 bands): 3 s (48 irreducible k-points) and 3 s (132 irreducible k-points) on 4 vCPUs (Intel Xeon).", "Together these used 11 vCPU-minutes."]}}